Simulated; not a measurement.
{"subject": "a clean grain boundary", "material": "Al2O3 (corundum)", "boundary": "(10-14) twin boundary", "method": "Plane-wave PAW DFT in our DFT code, at 0 K, without vibrations or spin–orbit coupling. The cell is a periodic bicrystal of 120 atoms, with two equivalent boundaries about 15 Å apart. r²SCAN relaxed its atoms (to 0.01 eV/Å, from a shaken start in place of the program's test for saddles) and its third vector, with the other two held at r²SCAN's bulk lattice. The boundary's energy is the bicrystal's excess over the perfect crystal, on the same k-points in the plane. The work of separation is the energy to part one boundary into two faces in 2 times its repeat, so it has no plastic work and no larger reconstruction. The faces are as the cut leaves them, and may keep part of the boundary. They may also be rough, or rebuild within that repeat as they relax. r²SCAN relaxed the faces on a coarser mesh, and their energy is on one as fine as the bicrystal's. Wherever its k-points in the plane aren't the bicrystal's, the work counts from a further single point of the bicrystal on them. The values in HSE06 and PBEsol are single points on r²SCAN's structures, scaled evenly to each method's own bulk volume. The bicrystal's mesh has 15 k-points (8 in HSE06), a Gaussian smearing of 0.01 eV is extrapolated to none, and the smooth cutoff's middle is 540 eV in r²SCAN, 510 eV in HSE06 and 510 eV in PBEsol. The search for lower electronic states was on for these energies.", "search": "Potentials only proposed the structures. 707 trials, many with annealing, varied the grains' slide and the boundary's number of atoms, in repeats of up to 3 coincidence cells, at the crystal's own composition. Most ran on the learned potential NEP89, and the learned potential PET-MAD ranked the best. The first two searches, which were independent, ended on the same energy. r²SCAN relaxed 4 candidates, and this is the lowest that ended soundly, or the simplest within 0.003 J/m² plus 0.7% of it. The cut is the weakest that the potential found in 506 trials, in the boundary's own repeat and a larger one. It tried flat and wavy cuts, and others from annealing which side each atom goes to, on a fitted count of broken bonds.", "lab_check": "Too few measurements could be compared to pass or fail our energies of oxides' boundaries. The mean error of r²SCAN was 0.83 J/m² for 2 loosely measured polycrystals, MgO and Al₂O₃ (45% of their size). Two or three ordered boundaries stood for each.", "our_tests": "These are of samples from all our crystals. Of 62 boundaries searched again, about three times as long and from other seeds, 4 fell by 3 to 5% in energy and no other by over 1%. In 30, grains 1.7 times as thick changed the energy by 1.3% on average (at most 6.5%), and the excess volume by 0.03 Å (10% of its mean). Relaxing 13 again, with no symmetry and the program's own tolerances and test for saddles, left 12 within 0.5%, while one grain of the other transformed. On six, VASP's r²SCAN was within 3% of our DFT code's in the work of separation, and in the energy within 4%, or 0.003 J/m² for a twin of 0.02.", "doubts": ["Its work of separation is an upper bound, as a larger repeat or a further search may find a weaker cut."], "geometry": {"relation": "The upper grain is the lower one turned by 180° about the boundary's normal.", "disorientation_deg": 94, "lower_grain's_directions": {"x": "[-12-10]", "y": "[-2021]"}, "r²SCAN_lattice_constants_A": [4.759, 4.759, 12.995], "space_group": "R-3c", "in_series": ["twins by 180° about the boundary's normal"]}, "boundary_energy_J_m2": {"r²SCAN": 1.953, "HSE06": 1.942, "PBEsol": 1.783}, "work_of_separation_J_m2": {"r²SCAN": 2.38, "HSE06": 2.15, "PBEsol": 2.4}, "agreement": "The methods agree on the sign of the boundary's energy, and span 9% of r²SCAN's value. The methods agree on the sign of the work of separation, and span 11% of r²SCAN's value.", "r²SCAN_plain_faces": {"about": "r²SCAN relaxed the perfect crystal's slab, 14 Å thick or more and in its smallest repeat, at the flat cut on this plane that the potential found weakest. Where the grains' planes differ, it's the mean of their two slabs. Those faces may be polar, and then lie far above the reconstructed ones that a real crystal would have. The work to those faces is the work of that cleaving less the boundary's energy.", "work_of_cleaving_the_perfect_crystal_J_m2": 5.18, "work_of_separation_to_those_faces_J_m2": 3.22}, "r²SCAN_form": {"about": "A bond joins unlike atoms within 2.46 Å, so any between like atoms go uncounted. An atom is disturbed if its nearest shells, of twelve or more atoms, lie, as a root mean square, over a tenth of the shortest bond from their places in either grain. A hole's radius is the distance from its middle to the nearest nucleus. Counts are for one boundary.", "excess_volume_A3_per_A2": 0.11, "repeat_in_coincidence_cells": 1, "repeat's_area_A2": 33.3, "the_boundary's_plane_is": "no mirror or glide plane", "disturbed_atoms_per_nm2": 42.0, "net_bonds_missing_per_nm2": 0.0, "bonds_cut_in_separation_per_nm2": 30.0, "shortest_distances_A": {"bicrystal": {"Al–Al": 2.65, "Al–O": 1.82, "O–O": 2.29}, "bulk": {"Al–Al": 2.65, "Al–O": 1.86, "O–O": 2.53}}, "roomiest_hole's_radius_A": {"bicrystal": 1.94, "bulk": 1.93}}, "r²SCAN_sites": {"about": "The 10 most disturbed of the boundary's unlike sites, and then the bulk's.", "columns": ["element", "height_over_the_boundary_A", "in_each_repeat", "bonds", "shortest_bond_A", "mean_bond_A", "voronoi_volume_A3", "bader_charge_e"], "rows": [["O", -0.83, 2, 4, 1.82, 1.87, 8.5, -1.73], ["Al", -0.43, 2, 6, 1.82, 1.95, 8.1, 2.59], ["Al", 0.16, 2, 6, 1.83, 1.94, 7.8, 2.59], ["O", 1.3, 2, 4, 1.83, 1.95, 9.5, -1.72], ["O", 0.4, 2, 4, 1.83, 1.93, 9.4, -1.73], ["O", -1.3, 2, 4, 1.92, 1.98, 9.9, -1.72], ["O", 1.94, 2, 4, 1.86, 1.93, 9.7, -1.73], ["O", -2.25, 2, 4, 1.84, 1.91, 9.3, -1.73], ["Al", 2.73, 2, 6, 1.83, 1.92, 7.2, 2.6], ["Al", -2.9, 2, 6, 1.84, 1.93, 7.3, 2.59], ["Al", "bulk", null, 6, 1.86, 1.91, 7.2, 2.6], ["O", "bulk", null, 4, 1.86, 1.91, 9.4, -1.73]]}, "band_edges_eV": {"about": "The bicrystal's levels are of its sampled k-points alone, which can miss their extremes by tenths of an eV, and a level within about 0.05 eV of an edge can't be told from it. The grains' edges are the perfect crystal's, aligned by the potentials at the atoms in their middles, and where the grains differ, the edge nearer to midgap is taken, and their offset alone narrows the cell's gap. A level beyond its edge, or a gap wider than the crystal's, comes from that sampling or the thin grains, and means only that no level was found in the gap there.", "r²SCAN": {"gap": 6.03, "the_perfect_crystal's_gap": 7.15, "highest_filled_level_over_the_valence_edge": 0.12, "lowest_empty_level_over_the_conduction_edge": -0.76, "upper_grain's_edges_over_the_lower's": 0.24}, "HSE06": {"gap": 7.04, "the_perfect_crystal's_gap": 8.16, "highest_filled_level_over_the_valence_edge": 0.1, "lowest_empty_level_over_the_conduction_edge": -0.78, "upper_grain's_edges_over_the_lower's": 0.24}, "PBEsol": {"gap": 5.05, "the_perfect_crystal's_gap": 6.04, "highest_filled_level_over_the_valence_edge": 0.12, "lowest_empty_level_over_the_conduction_edge": -0.64, "upper_grain's_edges_over_the_lower's": 0.23}}, "r²SCAN_other_forms": [{"repeat_in_coincidence_cells": 1, "boundary_energy_J_m2": 2.129, "excess_volume_A3_per_A2": 1.09}, {"repeat_in_coincidence_cells": 1, "boundary_energy_J_m2": 2.229, "excess_volume_A3_per_A2": 1.28}], "r²SCAN_structure": {"about": "The relaxed bicrystal, in Cartesian Å. One boundary lies at z = 15.42, and the other at about 0.", "cell": [[4.759, 0.0, 0.0], [0.0, 6.998, 0.0], [0.0, -3.336, 30.835]], "atoms": ["Al 3.57 1.97 0.23", "Al 3.57 5.47 0.23", "O 2.90 0.32 0.64", "O 4.24 3.82 0.64", "O 2.08 2.87 1.11", "O 0.30 6.37 1.11", "O 4.29 1.84 2.06", "O 2.85 5.34 2.06", "Al 3.57 0.16 2.32", "Al 3.57 3.66 2.32", "Al 1.19 2.30 2.71", "Al 1.19 5.80 2.71", "O 0.48 4.11 3.01", "O 1.90 0.61 3.01", "O 4.50 -0.41 3.78", "O 2.64 3.09 3.78", "O 0.46 2.12 4.57", "O 1.92 5.62 4.57", "Al 1.19 0.43 4.82", "Al 1.19 3.93 4.82", "Al 3.57 2.54 5.30", "Al 3.57 6.04 5.30", "O 2.84 0.86 5.55", "O 4.29 4.36 5.55", "O 0.27 -0.13 6.33", "O 2.11 3.37 6.33", "O 4.30 2.38 7.12", "O 2.84 5.88 7.12", "Al 3.57 0.69 7.38", "Al 3.57 4.19 7.38", "Al 1.19 -0.69 7.84", "Al 1.19 2.81 7.84", "O 0.46 4.62 8.10", "O 1.92 1.12 8.10", "O 4.49 0.13 8.89", "O 2.65 3.63 8.89", "O 1.91 -0.86 9.67", "O 0.47 2.64 9.67", "Al 1.19 4.45 9.92", "Al 1.19 0.95 9.92", "Al 3.57 -0.43 10.40", "Al 3.57 3.07 10.40", "O 4.30 4.88 10.65", "O 2.84 1.38 10.65", "O 0.26 0.41 11.45", "O 2.12 3.91 11.45", "O 4.28 2.89 12.21", "O 2.86 -0.61 12.21", "Al 3.57 4.70 12.52", "Al 3.57 1.20 12.52", "Al 1.19 -0.16 12.90", "Al 1.19 3.34 12.90", "O 0.47 5.16 13.16", "O 1.91 1.66 13.16", "O 2.68 4.13 14.12", "O 4.46 0.63 14.12", "O 1.86 -0.32 14.59", "O 0.52 3.18 14.59", "Al 1.19 5.03 14.99", "Al 1.19 1.53 14.99", "Al 3.74 3.33 15.57", "Al 3.40 -0.17 15.57", "O 2.82 1.63 15.81", "O 4.32 5.13 15.81", "O 2.12 -1.12 16.71", "O 0.26 2.38 16.71", "O 2.84 3.51 17.36", "O 4.30 0.01 17.36", "Al 3.58 1.69 17.69", "Al 3.56 -1.81 17.69", "Al 1.18 -0.47 18.14", "Al 1.20 3.03 18.14", "O 1.94 1.22 18.41", "O 0.44 4.72 18.41", "O 4.49 2.22 19.22", "O 2.65 -1.27 19.22", "O 0.45 -0.28 19.96", "O 1.93 3.22 19.96", "Al 1.19 1.40 20.24", "Al 1.19 -2.10 20.24", "Al 3.57 2.78 20.72", "Al 3.57 -0.72 20.72", "O 4.30 4.47 20.98", "O 2.84 0.97 20.98", "O 0.27 1.96 21.75", "O 2.11 -1.54 21.75", "O 2.84 2.95 22.53", "O 4.30 -0.54 22.53", "Al 3.57 1.14 22.79", "Al 3.57 -2.36 22.79", "Al 1.19 2.52 23.26", "Al 1.19 -0.98 23.26", "O 1.92 0.71 23.53", "O 0.46 4.21 23.53", "O 4.49 1.70 24.30", "O 2.65 -1.80 24.30", "O 0.46 -0.81 25.08", "O 1.92 2.69 25.08", "Al 1.19 0.88 25.34", "Al 1.19 -2.62 25.34", "Al 3.57 2.26 25.82", "Al 3.57 -1.24 25.82", "O 4.31 3.95 26.10", "O 2.83 0.45 26.10", "O 0.27 1.44 26.84", "O 2.11 -2.06 26.84", "O 2.82 2.44 27.65", "O 4.32 -1.06 27.65", "Al 3.58 -2.87 27.92", "Al 3.56 0.63 27.92", "Al 1.18 1.97 28.37", "Al 1.20 -1.53 28.37", "O 1.92 0.15 28.70", "O 0.46 3.65 28.70", "O 2.64 -2.22 29.34", "O 4.50 1.28 29.34", "O 1.94 2.03 30.25", "O 0.44 -1.47 30.25", "Al 1.02 0.33 30.48", "Al 1.36 -3.17 30.48"]}, "run_times": ["search for the boundary's low forms, on the learned potential NEP89 (in LAMMPS) and the learned potential PET-MAD, 2 runs: 975 to 1,286 s each on 16 vCPUs (AMD EPYC).", "r²SCAN relaxation of the bulk, in our DFT code (10 atoms): 10 s on 16 vCPUs (AMD EPYC).", "r²SCAN relaxation of one form of the boundary, with single points of it and of the perfect crystal, in our DFT code, 3 runs (120 to 130 atoms): 41 to 57 s each on 16 vCPUs (AMD EPYC).", "r²SCAN relaxation of one form of the boundary, with single points of it and of the perfect crystal, in our DFT code (250 atoms): 73 s on 32 vCPUs (AMD EPYC).", "choice of the supercell (240 atoms): 1 s on 16 vCPUs (Intel Xeon).", "r²SCAN relaxation of the boundary's supercell, in our DFT code, 2 runs (240 atoms): 9 to 23 s each on 16 vCPUs (AMD EPYC).", "search for the weakest cut, on the learned potential PET-MAD, 2 runs (120 to 240 atoms): 187 to 509 s each on 16 vCPUs (AMD EPYC).", "r²SCAN relaxation and single point of the cleaved cell, in our DFT code (120 atoms): 117 s on 16 vCPUs (AMD EPYC).", "r²SCAN relaxation and single point of the cleaved cell, in our DFT code, 5 runs (60 to 480 atoms): 11 to 35 s each on one H100.", "r²SCAN single points of the bicrystal and the perfect crystal, in our DFT code, 3 runs (120 to 130 atoms): 57 to 137 s each on 16 vCPUs (AMD EPYC, Intel Xeon).", "search for the weakest cut, by annealing on broken bonds and then on the learned potential PET-MAD, 2 runs (120 to 240 atoms): 369 to 1,775 s each on 16 vCPUs (AMD EPYC).", "r²SCAN single point of the bicrystal, on the k-points of its wider cleaved cell, in our DFT code (120 atoms): 18 s on one H100.", "HSE06 relaxation of the bulk, in our DFT code (10 atoms): 80 s on 16 vCPUs (AMD EPYC).", "HSE06 single points of the bicrystal and the perfect crystal, in our DFT code (120 atoms): 35 s on one H200.", "HSE06 single point of the cleaved cell, in our DFT code (240 atoms): 54 s on one H100.", "PBEsol relaxation of the bulk, in our DFT code (10 atoms): 12 s on 16 vCPUs (AMD EPYC).", "PBEsol single points of the bicrystal and the perfect crystal, in our DFT code (120 atoms): 57 s on 16 vCPUs (AMD EPYC).", "PBEsol single point of the cleaved cell, in our DFT code (240 atoms): 14 s on one H100.", "PBEsol single point of the bicrystal, on the k-points of its wider cleaved cell, in our DFT code (120 atoms): 10 s on one H100.", "search for the perfect crystal's weakest flat cut, on the learned potential PET-MAD (60 atoms): 36 s on 8 vCPUs (AMD EPYC).", "search for the weakest cut, on the learned potential PET-MAD (480 atoms): 992 s on 32 vCPUs (AMD EPYC)."]}